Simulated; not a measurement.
{"formula": "Ti6MnAl2", "space_group": "P-62m", "property": "magnetic ordering temperature, exchange couplings and magnons", "method": {"name": "r²SCAN linear response, with a classical Monte Carlo", "program": "The DFT code and UppASD 6.0.2"}, "notes": ["The spins are turned slightly, with all the electrons free to relax, and the energy is mapped on E = −Σ J e·e over pairs of unit vectors, so a positive J favours parallel spins.", "The model leaves out anisotropy, which can hold a collinear order against a small gain.", "The Curie–Weiss temperature is much rougher than an ordering temperature, and can have the wrong sign where couplings compete.", "A coupling's neighbours are the number of such pairs that an atom of its first site has, on average.", "An element's sites are numbered as they come in the structure.", "The remaining notes are on the crystal's structure and ground state.", "r²SCAN can give a metal moments that are too large, or that the real one lacks, and can choose the wrong order."], "caution": "Some of these results are doubtful; see the notes after them.", "structure": {"cell": {"a": 7.492, "c": 3.05}, "sites": [["Ti", "3f", 0.3741, 0, 0], ["Ti", "3g", 0.7366, 0, 0.5], ["Mn", "1a", 0, 0, 0], ["Al", "2d", "1/3", "2/3", 0.5]], "relaxed_in": "r²SCAN", "starting_structure": "a calculated one from the Alexandria database"}, "values": {"neel_temperature_K": null, "mean_field_temperature_K": null, "curie_weiss_temperature_K": 7.3, "model_keeps_the_order": false, "magnon_bandwidth_meV": null, "mean_spins_by_hirshfeld_partitioning_μB": {"Mn": 2.18}, "chief_couplings": [{"pair": "Mn–Mn", "distance_Å": 3.05, "neighbours": 2, "spins": "opposed", "J_meV": -25.5}, {"pair": "Mn–Mn", "distance_Å": 6.1, "neighbours": 2, "spins": "parallel", "J_meV": 3.5}, {"pair": "Mn–Mn", "distance_Å": 7.49, "neighbours": 4, "spins": "opposed", "J_meV": 1.6}, {"pair": "Mn–Mn", "distance_Å": 7.49, "neighbours": 2, "spins": "parallel", "J_meV": -0.8}, {"pair": "Mn–Mn", "distance_Å": 8.09, "neighbours": 12, "spins": "33% opposed", "J_meV": 5.5}, {"pair": "Mn–Mn", "distance_Å": 9.15, "neighbours": 2, "spins": "opposed", "J_meV": -5.8}, {"pair": "Mn–Mn", "distance_Å": 9.66, "neighbours": 12, "spins": "67% opposed", "J_meV": -2.4}]}, "ground_state": {"method": "r²SCAN", "program": "dft", "energy_above_hull_meV_per_atom": 83, "magnetic_order": "antiferromagnetic"}, "notes_on_the_results": {"notes": ["In this calculation it is a metal. The moment on Ti1 (0.81 μB) counts as induced, and not as a spin. Induced moments are by Hirshfeld's partitioning. The spins of Mn are given the atoms' own moments, by Hirshfeld's partitioning, since the DFT code's figure for the moment that turns with each is much smaller, or of the other sign. The magnons depend on that choice, and are rough.", "All of one atom's couplings add up to: Mn +89.2 meV. In such a sum each counts as positive where it favours this order. The model fades them out between 12 and 24 Å, and each sum is of the faded ones, though the chief couplings are given whole. Pairs that the crystal's symmetry relates have different couplings in this order, which no Heisenberg model on a rigid lattice would give. The couplings are therefore averaged, and then add up to: Mn +102 meV. In the model, parallel spins lie 50 meV per spin above this order, with the structure held.", "Cooled in UppASD, the model ends in a spiral or canted state, 16 meV per spin below this order. That gain is 23.3% of the cooled state's energy. In that state the Mn–Mn pairs at 8.09 Å that are opposed in this order have a mean cosine of +0.50, and the Mn–Mn pairs at 8.09 Å that are parallel in this order have a mean cosine of +0.50. That is for the averaged couplings. With those that were calculated, a small turn lowers this order's energy markedly, so a canted state or another order may lie lower.", "In a classical Monte Carlo (UppASD) the cooled state orders at 401 K, against 515 K in mean field. Since that state isn't the collinear order that was calculated, neither of its temperatures is given as a value. Couplings from small turns may not hold so far from the calculated order, so they suggest only that turning some spins would lower it.", "The response is on a k-mesh of 384 points, with a smearing of 0.1 eV.", "A metal's distant couplings converge slowly. In our test on 142 metals of up to 16 atoms, by the force theorem, a k-mesh 1.5 times as fine, with the couplings faded out by 36 Å, changed the mean-field temperature by a median 1%. It changed those stiffnesses and magnon speeds that we would give as values by a median 3%, and one in ten by over 14%, and it reversed the order's stability against small turns in 9 of the metals.", "The remaining notes are on the crystal's structure and ground state.", "A non-collinear magnetic order, of which none was calculated, is likely to be lower.", "In its magnetic order, a distortion shifts atoms by up to 0.01 Å, which is averaged out in the structure that is given."]}, "run_times": {"this_property": ["r²SCAN single point (18 atoms, 72 k-points, spin-polarised, light settings): 30 s on 4 vCPUs (Intel Xeon).", "r²SCAN single point with exchange couplings (18 atoms, 384 k-points, spin-polarised): 8.0 min on 60 vCPUs (Intel Xeon).", "UppASD, classical Heisenberg Monte Carlo temperature scan with the model's ground state (2 spins and 398 couplings per cell, supercells of some thousands of spins): 5.4 min on 2 vCPUs (AMD EPYC).", "Together these used 8.2 vCPU-hours."]}}